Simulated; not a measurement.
{"formula": "Sr2LaMg9", "space_group": "R-3m", "property": "surface energy and work function", "of": {"face": "(0 0 0 1)", "terminations": ["Mg, with Sr at 0.76 Å beneath it as cut", "Sr, with 3 Mg at 1.86 Å beneath it as cut"]}, "method": {"name": "r²SCAN on a slab", "program": "dft", "known_error": "In our r²SCAN tests, work functions were 0.2 eV too low on average and up to 0.7 (37 faces of 16 crystals), and five elements' mean surface energies within 21% of measurement; compounds' are untested."}, "notes": ["The surface stress is rough: in our test on one face of a metal, it went from 0.8 to 1.9 N/m with the mesh and the thickness.", "The cut breaks 26.4 Sr–Mg (3.70 to 3.82 Å), 8.8 Mg–Mg (3.18 Å) and 8.8 Sr–Sr (3.92 Å) bonds per nm², for the two new faces together.", "The slab's two sides differ, so its energy and stress are their means, and any pair of numbers is in the order of the terminations.", "The slab is bare and stoichiometric. A learned potential (PET-OMat) chose its cut and starting positions, from which r²SCAN relaxed it, with its middle held. A reconstruction may have been missed, and no other thickness was tried."], "structure": {"cell": {"a": 6.269, "c": 30.446}, "sites": [["Sr", "6c", 0, 0, 0.1418], ["La", "3a", 0, 0, 0], ["Mg", "3b", 0, 0, 0.5], ["Mg", "6c", 0, 0, 0.3337], ["Mg", "18h", 0.1661, 0.8339, 0.2524]], "relaxed_in": "r²SCAN", "starting_structure": "a calculated one from the Alexandria database", "slab": {"atoms": 24, "thickness_A": 20.3, "surface_cell": {"a": 6.27, "b": 6.27, "gamma": 120.0}}}, "values": {"mean_surface_energy_J_per_m2": 0.71, "work_function_eV": [3.12, 2.1], "mean_tensile_surface_stress_averaged_over_directions_N_per_m": 0.7, "outer_atoms_move_out_from_slab_middle_A": [{"Mg": -0.21}, {"Sr": -0.15}]}, "ground_state": {"method": "r²SCAN", "program": "dft", "energy_above_hull_meV_per_atom": 30, "magnetic_order": "none"}, "notes_on_the_results": {"notes": ["Another cut of this face gives 0.69 J/m²."]}, "run_times": {"this_property": ["The learned potential PET-OMat, first guess at the structure, which DFT may not use (12 atoms): 15 s on 4 vCPUs (AMD EPYC).", "The learned potential PET-OMat, screening and relaxations of candidate slabs, 3 runs (at most 112 atoms): from 51 s (1 face) to 6.3 min (12 faces) on 16 vCPUs (AMD EPYC), summing to 8.1 min.", "r²SCAN relaxation in a fixed cell, 5 runs (cell with vacuum, 4 steps): from 38 s (24 atoms, 36 k-points) to 3.3 min (48 atoms, 24 k-points) on 16 vCPUs, summing to 9.1 min.", "r²SCAN single point, 10 runs: from 13 s (12 atoms, 567 k-points) to 2.5 min (24 atoms, 390 k-points) on 16 vCPUs, summing to 12 min.", "Together these used 7.9 vCPU-hours.", "These runs were for 5 cuts of its faces together."]}}